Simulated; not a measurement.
{"material": "amorphous In₈₂Si₁₈ oxide", "nominal_atomic_percent": {"In": 31.66, "O": 61.39, "Si": 6.95}, "how_its_cells_were_made": "The learned potential PET-MAD-S 1.6 cooled 6 melts of about 101 atoms (starting temperature 3100 to 3500 K) at 73 to 200 K/ps, with its pressure corrected to DFT's, to 45% of their starting temperature, and then to 300 K in a few ps. VASP, in r²SCAN+rVV10 without spin, then relaxed each glass's atoms and volume at 0 K. Springs kept the hot anions from pairing. So fast a quench leaves more disorder than a real glass has, and the composition may really crystallise or unmix.", "cell": "Number 3 of 6. One cell's values scatter about the glass's.", "atoms_in_the_cell": {"In": 32, "O": 62, "Si": 7}, "structure": {"method": "A learned potential's quench, last relaxed in r²SCAN+rVV10 by our DFT code.", "cubic_cell_side_angstrom": 11.064, "positions_angstrom": {"In": [[0.41, 4.93, 10.07], [8.58, 6.81, 10.27], [6.52, 7.88, 4.21], [3.41, 7.17, 4.71], [3.95, 1.71, 7.16], [10.41, 10.09, 10.7], [8.62, 0.72, 2.09], [1.44, 7.74, 11.05], [11.03, 11.06, 6.96], [6.69, 3.11, 2.19], [8.68, 9.96, 4.83], [4.88, 7.96, 9.7], [2.12, 9.04, 7.87], [5.22, 5.45, 6.74], [6.1, 0.79, 10.23], [9.53, 2.45, 4.55], [2.53, 0.36, 9.74], [7.11, 9.38, 0.83], [3.83, 1.56, 1.76], [7.01, 2.5, 6.96], [1.62, 1.98, 4.74], [9.57, 7.9, 2.24], [0.27, 7.65, 5.55], [0.87, 2.1, 0.87], [5.77, 9.71, 7.09], [5.6, 0.6, 4.33], [0.58, 5.25, 3.69], [3.91, 9.49, 1.6], [0.53, 10.47, 2.84], [5.78, 6.41, 1.53], [9.38, 4.98, 6.96], [0.95, 2.87, 7.9]], "O": [[1.84, 5.59, 0.5], [8.27, 5.12, 0.46], [6.49, 9.84, 5.05], [5.23, 7.34, 5.72], [2.54, 9.69, 3.27], [3.55, 0.5, 5.06], [1.23, 9.65, 9.88], [6.55, 7.36, 10.87], [10.3, 8.82, 4.05], [2.45, 2.88, 6.4], [10.95, 1.96, 6.25], [5.37, 9.89, 10.97], [1.98, 4.66, 8.64], [8.95, 8.65, 0.19], [4.48, 2.68, 3.57], [2.02, 0.24, 7.66], [1.74, 1.35, 2.73], [2.22, 6.54, 6.58], [2.79, 0.09, 0.68], [4.13, 9.37, 8.34], [4.55, 5.14, 0.5], [0.26, 8.87, 1.42], [1.11, 1.96, 9.81], [8.76, 0.11, 6.62], [0.19, 9.0, 7.04], [10.1, 5.76, 2.33], [4.77, 7.76, 2.91], [8.19, 8.01, 5.85], [7.88, 1.76, 8.65], [9.83, 10.94, 8.88], [3.49, 7.95, 0.28], [10.37, 4.07, 8.48], [4.37, 1.21, 9.14], [7.07, 10.44, 8.65], [8.99, 6.87, 8.2], [10.65, 6.71, 10.58], [2.75, 3.14, 0.75], [7.85, 0.28, 0.25], [4.19, 6.21, 8.39], [8.12, 9.77, 2.67], [10.58, 0.5, 1.16], [10.5, 5.77, 5.45], [7.53, 7.19, 2.54], [6.54, 7.95, 8.05], [2.91, 9.02, 5.77], [5.81, 4.81, 3.03], [7.31, 5.7, 6.81], [8.4, 3.47, 5.85], [1.09, 10.87, 4.99], [1.92, 7.26, 9.02], [4.04, 5.03, 5.0], [9.83, 0.52, 3.84], [5.26, 3.46, 7.2], [5.77, 0.85, 6.46], [7.31, 1.64, 3.62], [1.51, 7.03, 3.91], [8.78, 3.34, 2.36], [5.04, 11.01, 2.48], [10.66, 3.78, 0.61], [5.63, 2.19, 0.74], [0.24, 3.3, 3.8], [3.09, 4.81, 2.69]], "Si": [[2.61, 10.26, 4.79], [7.72, 7.25, 7.22], [9.45, 4.54, 1.42], [3.09, 4.71, 0.99], [4.35, 4.3, 3.62], [8.38, 0.25, 8.25], [2.57, 6.09, 8.1]]}}, "density": {"method": "The volume that VASP's r²SCAN+rVV10 gave after the learned potential's quench.", "known_error": "It was 4% from the measured density (root mean square) in 45 oxide glasses and dense films.", "g_per_cm3": 5.96}, "thermal_conductivity": {"method": "Calculated by the harmonic theory of Allen and Feldman, in r²SCAN+rVV10 without spin, by our plane-wave PAW DFT code. That relaxed the cell's atoms again at its volume, to 0.003 eV/Å, and found its force constants by perturbation theory, at 500 eV and Γ. They were interpolated to 4×4×4 wavevectors, with the long-ranged forces of the Born charges. A mode's diffusivity sums its couplings to the others by the heat flux, and we gave that sum's delta function a Gaussian's standard deviation of 1.1 meV, which is four spacings of the lower half of the modes. The modes have Bose–Einstein statistics, and the structure is frozen at every temperature. Anharmonicity, the long free paths of sound waves, any electrons' heat and a film's interfaces are left out.", "known_error": "It usually reads low, and it failed its check on films. For about 55 bulk oxide glasses at room temperature, it gave a median 0.8 of the measured value, and 0.65 to 1.1 for eight in ten. About a quarter of those were measured as diffusivities, which we multiplied by our own heat capacities. For 19 oxide and nitride films the median was 0.8 too, but that range was 0.5 to 1.6, and it predicted the changes between one laboratory's films no better than assuming none. In–Zn and In–Ga–Zn oxides read 0.45 to 0.75, and no oxide of Hf or Zr could be checked. Other temperatures are nearly unchecked, and the cold values can be much lower still, as Si₃N₄'s was at 100 K.", "at_300_k_w_per_m_k": 0.662, "along_x_y_and_z_at_300_k_w_per_m_k": [0.673, 0.651, 0.662], "by_temperature_w_per_m_k": {"100 K": 0.395, "150 K": 0.504, "200 K": 0.577, "250 K": 0.627, "300 K": 0.662, "400 K": 0.704, "500 K": 0.727, "600 K": 0.741}}, "dielectric_response": {"method": "Perturbation theory in r²SCAN+rVV10 by our DFT code, on a shifted 2×2×2 mesh, with the ions' part from the harmonic modes at Γ. One soft mode can dominate that part in a cell.", "known_error": "These weren't themselves checked against measurements. In 356 oxide cells both constants were a median 2% above those of a method in VASP, whose static constant erred by about 25% against measured oxides. That one was 1.6 to 1.8 times too high for five of nine films with much La or Zr, and only 0.4 to 0.6 of the four highest measured constants, those of Nb₂O₅, SrTa₂O₆, LaLuO₃ and a bismuth borate.", "electronic_dielectric_constant": 3.93, "static_dielectric_constant": 14.4, "mean_born_charges_e": {"In": 3.22, "O": -2.02, "Si": 3.16}}, "notes_on_the_results": {"remarks": ["1 of the 6 melts showed Bragg peaks at first, and ended amorphous only when cooled again, faster."]}, "run_times": ["r²SCAN+rVV10 relaxation, perturbation theory with a field and Allen–Feldman sums in our DFT code (101 atoms): 534 s on 16 vCPUs (AMD EPYC)."]}